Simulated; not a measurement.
{"material": "amorphous Fe₇₈Si₁₃B₉", "nominal_atomic_percent": {"B": 9.0, "Fe": 78.0, "Si": 13.0}, "how_its_cells_were_made": "The learned potential PET-OMat-S 1.0 cooled 4 melts of about 100 atoms (starting temperature 2300 to 2500 K) at 63 to 70 K/ps, with its pressure corrected to DFT's, to 45% of their starting temperature, and then to 300 K in a few ps. VASP, in r²SCAN at one k-point, with collinear spin from a ferromagnetic start, then relaxed each glass's atoms and volume at 0 K. So fast a quench leaves more disorder than a real glass has, and the composition may really crystallise or unmix.", "cell": "Number 3 of 4. One cell's values scatter about the glass's.", "atoms_in_the_cell": {"B": 8, "Fe": 76, "Si": 13}, "structure": {"method": "A learned potential's quench, relaxed in r²SCAN by VASP.", "cubic_cell_side_angstrom": 10.331, "positions_angstrom": {"B": [[1.08, 1.82, 5.57], [1.31, 2.36, 8.66], [10.12, 3.93, 0.63], [8.86, 0.74, 8.51], [2.2, 5.91, 9.42], [8.44, 8.82, 5.95], [6.49, 8.9, 3.57], [2.63, 2.53, 3.22]], "Fe": [[1.45, 10.03, 6.0], [5.75, 2.48, 8.18], [6.8, 6.77, 2.64], [8.36, 4.76, 4.06], [2.92, 4.56, 3.15], [1.0, 1.05, 3.59], [3.04, 7.51, 6.39], [3.25, 9.65, 8.38], [9.31, 2.92, 2.47], [9.53, 0.28, 5.11], [3.89, 6.74, 3.08], [7.51, 9.18, 8.25], [0.8, 6.09, 7.89], [9.95, 1.85, 10.13], [9.28, 2.8, 5.51], [7.49, 4.87, 6.48], [8.95, 9.86, 10.3], [4.81, 2.62, 3.45], [9.41, 0.32, 2.43], [3.04, 1.15, 4.72], [0.82, 10.3, 8.97], [8.23, 2.86, 7.9], [2.85, 9.01, 3.91], [9.65, 8.08, 1.56], [7.09, 1.01, 9.49], [5.79, 5.18, 4.29], [4.83, 8.84, 2.32], [5.46, 0.29, 7.71], [9.69, 6.69, 3.53], [0.81, 3.51, 4.19], [3.21, 0.73, 2.22], [6.69, 5.34, 0.47], [2.77, 1.52, 7.25], [9.8, 5.32, 5.97], [0.29, 5.99, 0.12], [2.88, 5.86, 1.01], [8.75, 5.34, 1.6], [3.67, 7.3, 8.96], [5.03, 7.12, 0.75], [6.31, 6.87, 8.86], [2.98, 5.07, 7.55], [1.22, 3.64, 6.81], [1.49, 6.06, 4.72], [1.58, 7.95, 10.09], [5.67, 9.17, 9.9], [0.04, 7.84, 5.69], [10.14, 3.89, 8.69], [1.19, 2.53, 1.7], [4.42, 5.04, 9.61], [5.07, 3.89, 6.42], [10.32, 1.55, 7.31], [6.92, 3.6, 2.48], [5.54, 0.91, 1.65], [8.43, 7.14, 7.26], [8.6, 5.6, 9.09], [4.5, 0.98, 9.89], [3.5, 3.04, 1.21], [3.99, 9.71, 5.99], [8.14, 3.49, 0.04], [7.31, 0.94, 3.76], [1.71, 4.0, 10.01], [8.46, 8.79, 3.84], [6.52, 9.43, 5.61], [1.63, 7.37, 2.28], [2.24, 1.31, 10.19], [7.23, 9.39, 1.66], [7.63, 0.95, 6.65], [7.77, 7.5, 0.24], [9.63, 9.5, 7.39], [3.03, 3.36, 5.29], [5.25, 1.55, 5.73], [5.75, 3.06, 0.34], [5.38, 6.23, 6.77], [1.16, 9.95, 1.34], [7.5, 6.98, 5.06], [0.69, 4.98, 2.28]], "Si": [[5.04, 7.78, 4.78], [6.9, 3.05, 4.98], [0.48, 9.02, 3.6], [5.22, 8.39, 7.49], [3.55, 2.95, 8.98], [7.75, 1.54, 1.33], [4.98, 0.14, 3.9], [4.96, 4.89, 1.95], [3.7, 5.56, 5.26], [6.54, 4.55, 8.59], [9.68, 7.85, 9.19], [1.38, 8.35, 7.72], [3.38, 9.28, 0.47]]}}, "density": {"method": "The volume that VASP's r²SCAN gave after the learned potential's quench.", "known_error": "Against 31 measured amorphous metals it was 3% high on average, and its root-mean-square error in a change was 9%.", "g_per_cm3": 7.07}}